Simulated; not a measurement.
{"material": "amorphous Ti₀.₉Sm₀.₁O₁.₉₅ on Si", "family": "amorphous insulators on silicon, germanium and other cubic channels", "design": {"channel": "Si", "host": "Ti", "guest": "Sm", "share": 0.1, "nitrogen": 0}, "what": "one periodic stack of amorphous Ti₀.₉Sm₀.₁O₁.₉₅ and Si(001), with two interfaces", "formula": "Sm4Ti35O92Si88", "method": "A stack is periodic, with two abrupt interfaces on Si(001), and has no native oxide, interlayer, hydrogen or fixed charge. The insulator has just enough extra anions to take the electrons of the faces' cut bonds. The insulator was melted and quenched between the faces by the learned potential PET-MAD, with every mass set to 25 u, under restraints that keep the channel whole, its back bonds free of anions, the anions apart and the film unpolarised. Then r²SCAN relaxed it for up to about eight steps at one k-point, with the channel's inner planes held, and lined up the two sides by the potentials at their atoms. The insulator's edges are medians over 6 cells of the glass alone, which PET-MAD quenched and r²SCAN relaxed. They are from PBE0 with 1/ε∞ of exact exchange, in one snapshot of PET-MAD's zero-point and 300 K vibrations. The channel's edges are HSE06's at r²SCAN's lattice, with the valence edge raised as spin–orbit coupling raises r²SCAN's. The code is our DFT code, but for the channel's lattice and spin–orbit shift and the glass's ε∞, which are VASP's.", "check_against_measurements": {"summary": "This method failed its check, against internal photoemission from one group on 12 channels and photoemission from seven groups on silicon. Between channels, a change in the insulator's conduction edge over the channel's valence edge was 0.68 eV off (root mean square), where 0.5 was allowed and predicting no change gives 0.70. A change of insulator was 0.69 eV off for electrons, against 0.64, and 0.87 for holes, against 0.92. Without silica, both were about twice as far off as predicting no change. Against internal photoemission, the conduction edges of insulators other than silica lay 0.5 eV too low on silicon, on average, and 0.5 eV too high on germanium. Barriers for holes were 0.7 eV too high on average, and Al₂O₃'s and HfO₂'s on silicon 0.9 to 2.3 eV too high. Nine of the alloy channels weren't compared, SiGe among them. The channel's gap, which the barrier for electrons subtracts, is unchecked, as are the density, the permittivity and the bonds.", "properties": {}}, "known_limit": "Where our DFT code holds a lanthanide's 4f shell in the core, it uses pslibrary's PAW files with an added f projector. That projector was set by agreement with VASP, so a repeat in VASP isn't wholly independent.", "caveats": ["The potential feels no long-range field, and it sets where the ions near the interface end up, and so the interface's dipole. Melting eight pairs again in r²SCAN moved their mean barriers by up to 0.7 eV, and the standard errors leave that out.", "A stack has a gap if r²SCAN gives it over 0.3 eV at its one k-point. The others are averaged in, and the mean is unsound if they are the majority.", "The learned potential treated Sm as Y. DFT has Sm with its 4f shell in the core, so the edges leave out any 4f levels.", "By our own rule, a cell is partly crystallised if its cations' strongest Bragg peak is over half a perfect crystal's. Glassy ones have 0.15 to 0.4 of it, and some lie between.", "The hybrid's gaps of these glasses can miss those of real films by about 2 eV either way. Silica's is 9.9 eV against a measured 8.9 (Afanas'ev and Stesmans, 2000)."], "against_photoemission": "This very pair wasn't compared. In the check's TiO₂ on Si, the barrier for holes is 1.13 eV above one group's measured value. This design may miss by another amount.", "this_stack": {"electron_barrier_ev": 0.531, "hole_barrier_ev": 3.101, "r2scan_gap_at_one_k_point_ev": 0.593}, "mean_of_all_stacks": {"electron_barrier_ev": 0.217, "hole_barrier_ev": 3.417, "percent_with_a_gap": 50.0}, "partly_crystallised": false, "strongest_bragg_peak_of_the_cations": 0.244, "mean_atom_of_the_channel_faces": {"bonds_to_insulator_anions": 1.938, "bonds_to_insulator_cations": 0.0, "bonds_along_the_face": 0.0, "share_with_under_four_bonds": 0.125}, "largest_force_left_ev_angstrom": 0.121, "quench_ps": 13.8, "structure_from_learned_potential": {"lattice_angstrom": [[10.88, 0.0, 0.0], [0.0, 10.88, 0.0], [0.0, 0.0, 30.24]], "sites_fractional": [["Si", 0.0211, 0.0198, 0.4485], ["Si", 0.225, 0.2307, 0.4496], ["Si", 0.0082, 0.5173, 0.4514], ["Si", 0.2273, 0.7159, 0.4546], ["Si", 0.5191, 0.024, 0.4518], ["Si", 0.746, 0.2121, 0.4518], ["Si", 0.5266, 0.5249, 0.4579], ["Si", 0.7354, 0.7278, 0.4453], ["Si", 0.1191, 0.3751, 0.406], ["Si", 0.376, 0.1284, 0.4064], ["Si", 0.1303, 0.8689, 0.4088], ["Si", 0.3773, 0.6184, 0.4089], ["Si", 0.6321, 0.373, 0.4125], ["Si", 0.8782, 0.1176, 0.4012], ["Si", 0.62, 0.8749, 0.4061], ["Si", 0.8754, 0.6205, 0.4021], ["Si", 0.9987, 0.2515, 0.3592], ["Si", 0.2519, 0.998, 0.3618], ["Si", 0.0019, 0.7522, 0.3606], ["Si", 0.2506, 0.4979, 0.3616], ["Si", 0.5032, 0.2551, 0.3626], ["Si", 0.747, 0.9946, 0.3593], ["Si", 0.4951, 0.7484, 0.3614], ["Si", 0.7475, 0.4934, 0.3608], ["Si", 0.125, 0.125, 0.3148], ["Si", 0.375, 0.375, 0.3148], ["Si", 0.125, 0.625, 0.3148], ["Si", 0.375, 0.875, 0.3148], ["Si", 0.625, 0.125, 0.3148], ["Si", 0.875, 0.375, 0.3148], ["Si", 0.625, 0.625, 0.3148], ["Si", 0.875, 0.875, 0.3148], ["Si", 0.0, 0.0, 0.2698], ["Si", 0.25, 0.25, 0.2698], ["Si", 0.0, 0.5, 0.2698], ["Si", 0.25, 0.75, 0.2698], ["Si", 0.5, 0.0, 0.2698], ["Si", 0.75, 0.25, 0.2698], ["Si", 0.5, 0.5, 0.2698], ["Si", 0.75, 0.75, 0.2698], ["Si", 0.125, 0.375, 0.2249], ["Si", 0.375, 0.125, 0.2249], ["Si", 0.125, 0.875, 0.2249], ["Si", 0.375, 0.625, 0.2249], ["Si", 0.625, 0.375, 0.2249], ["Si", 0.875, 0.125, 0.2249], ["Si", 0.625, 0.875, 0.2249], ["Si", 0.875, 0.625, 0.2249], ["Si", 0.0, 0.25, 0.1799], ["Si", 0.25, 0.0, 0.1799], ["Si", 0.0, 0.75, 0.1799], ["Si", 0.25, 0.5, 0.1799], ["Si", 0.5, 0.25, 0.1799], ["Si", 0.75, 0.0, 0.1799], ["Si", 0.5, 0.75, 0.1799], ["Si", 0.75, 0.5, 0.1799], ["Si", 0.125, 0.125, 0.1349], ["Si", 0.375, 0.375, 0.1349], ["Si", 0.125, 0.625, 0.1349], ["Si", 0.375, 0.875, 0.1349], ["Si", 0.625, 0.125, 0.1349], ["Si", 0.875, 0.375, 0.1349], ["Si", 0.625, 0.625, 0.1349], ["Si", 0.875, 0.875, 0.1349], ["Si", 0.9995, 0.0001, 0.0919], ["Si", 0.2432, 0.2556, 0.0912], ["Si", 0.9965, 0.5003, 0.0882], ["Si", 0.2517, 0.7498, 0.0887], ["Si", 0.4993, 0.0015, 0.0893], ["Si", 0.742, 0.2554, 0.09], ["Si", 0.4976, 0.5017, 0.0871], ["Si", 0.7507, 0.7466, 0.0894], ["Si", 0.1173, 0.3734, 0.0427], ["Si", 0.3675, 0.128, 0.0475], ["Si", 0.125, 0.8795, 0.047], ["Si", 0.3699, 0.6279, 0.0396], ["Si", 0.6462, 0.395, 0.0416], ["Si", 0.8739, 0.1301, 0.0486], ["Si", 0.6186, 0.868, 0.0445], ["Si", 0.8684, 0.6193, 0.0418], ["Si", 0.0036, 0.2305, 0.9985], ["Si", 0.217, 0.0323, 0.0026], ["Si", 0.9905, 0.7627, 0.0034], ["Si", 0.2621, 0.4743, 0.9971], ["Si", 0.4738, 0.2961, 0.0208], ["Si", 0.7883, 0.9629, 0.0145], ["Si", 0.513, 0.7381, 0.994], ["Si", 0.7513, 0.5761, 0.975], ["O", 0.0138, 0.8127, 0.8891], ["O", 0.29, 0.9765, 0.9622], ["Ti", 0.3707, 0.6485, 0.8672], ["O", 0.2506, 0.9811, 0.8764], ["Ti", 0.9227, 0.6749, 0.6177], ["Ti", 0.1211, 0.6113, 0.9133], ["O", 0.6098, 0.3128, 0.8999], ["O", 0.8238, 0.2145, 0.7474], ["O", 0.7597, 0.7001, 0.5699], ["O", 0.5235, 0.1598, 0.5673], ["Ti", 0.6666, 0.2572, 0.5823], ["Ti", 0.5565, 0.1774, 0.8647], ["O", 0.8432, 0.7952, 0.6465], ["Ti", 0.3888, 0.9371, 0.915], ["Ti", 0.582, 0.5929, 0.7896], ["O", 0.5372, 0.579, 0.7312], ["Ti", 0.001, 0.626, 0.714], ["O", 0.8936, 0.8806, 0.9917], ["O", 0.4181, 0.22, 0.8372], ["Ti", 0.8917, 0.5229, 0.8238], ["O", 0.0654, 0.6915, 0.9658], ["O", 0.0151, 0.0487, 0.5761], ["Ti", 0.4456, 0.4483, 0.7039], ["O", 0.052, 0.1934, 0.7144], ["O", 0.3778, 0.7871, 0.668], ["O", 0.5984, 0.4616, 0.8256], ["O", 0.2168, 0.7527, 0.6034], ["O", 0.63, 0.1206, 0.4636], ["O", 0.987, 0.7894, 0.5751], ["Ti", 0.4311, 0.0076, 0.5573], ["Ti", 0.5135, 0.7853, 0.6326], ["O", 0.4384, 0.8236, 0.8632], ["O", 0.7749, 0.9792, 0.5543], ["O", 0.2469, 0.7445, 0.9041], ["O", 0.1887, 0.3308, 0.802], ["O", 0.7578, 0.6066, 0.8653], ["O", 0.4839, 0.4968, 0.5074], ["Ti", 0.2371, 0.842, 0.7623], ["Sm", 0.9479, 0.0323, 0.7484], ["O", 0.373, 0.4096, 0.7552], ["O", 0.9132, 0.3811, 0.7882], ["O", 0.7672, 0.9315, 0.7489], ["Ti", 0.5094, 0.8806, 0.8135], ["O", 0.4261, 0.292, 0.6781], ["Ti", 0.4314, 0.2444, 0.6165], ["O", 0.727, 0.3971, 0.5499], ["O", 0.5431, 0.3743, 0.6008], ["O", 0.8752, 0.3126, 0.6752], ["O", 0.6124, 0.6289, 0.9841], ["O", 0.8142, 0.7822, 0.486], ["O", 0.767, 0.5923, 0.7794], ["O", 0.2075, 0.7637, 0.8148], ["O", 0.9444, 0.4673, 0.4963], ["O", 0.6056, 0.9025, 0.6609], ["O", 0.8217, 0.6811, 0.9464], ["Ti", 0.2917, 0.669, 0.5579], ["Ti", 0.3263, 0.2638, 0.7879], ["Ti", 0.1288, 0.9221, 0.5943], ["O", 0.0681, 0.4711, 0.7256], ["O", 0.8399, 0.834, 0.8279], ["O", 0.9192, 0.2704, 0.9569], ["Ti", 0.7965, 0.774, 0.7719], ["O", 0.2022, 0.4982, 0.9494], ["Sm", 0.981, 0.1473, 0.6406], ["O", 0.7384, 0.4568, 0.9421], ["O", 0.2225, 0.5188, 0.5556], ["O", 0.0652, 0.6608, 0.6569], ["O", 0.1251, 0.123, 0.4615], ["O", 0.6674, 0.2059, 0.6393], ["O", 0.0099, 0.5984, 0.7953], ["Ti", 0.9662, 0.3271, 0.7268], ["O", 0.5933, 0.1466, 0.7204], ["O", 0.7042, 0.74, 0.7156], ["Ti", 0.7565, 0.8947, 0.685], ["O", 0.6355, 0.6302, 0.4663], ["O", 0.7635, 0.1328, 0.8939], ["O", 0.8278, 0.2174, 0.4972], ["O", 0.2663, 0.2936, 0.496], ["Sm", 0.205, 0.5335, 0.7893], ["O", 0.1305, 0.9573, 0.7636], ["Ti", 0.4411, 0.1275, 0.7006], ["O", 0.6166, 0.7613, 0.7991], ["Ti", 0.8175, 0.2414, 0.8111], ["O", 0.3781, 0.3744, 0.9907], ["O", 0.9193, 0.5164, 0.5905], ["O", 0.1968, 0.6985, 0.7261], ["Ti", 0.2075, 0.3538, 0.5487], ["O", 0.8585, 0.0337, 0.6787], ["O", 0.6142, 0.0012, 0.8359], ["Ti", 0.7907, 0.2882, 0.915], ["O", 0.2811, 0.7482, 0.5036], ["O", 0.8453, 0.222, 0.5824], ["O", 0.0524, 0.31, 0.558], ["O", 0.8882, 0.0863, 0.8195], ["O", 0.9427, 0.7708, 0.7394], ["O", 0.471, 0.817, 0.9524], ["Ti", 0.2485, 0.6802, 0.6652], ["O", 0.8606, 0.5726, 0.6836], ["Ti", 0.7128, 0.2539, 0.6951], ["Ti", 0.8373, 0.8214, 0.5433], ["O", 0.4574, 0.9819, 0.498], ["O", 0.1116, 0.1305, 0.9863], ["O", 0.9547, 0.985, 0.4948], ["O", 0.4379, 0.659, 0.5848], ["O", 0.1155, 0.6177, 0.464], ["O", 0.4133, 0.6208, 0.8092], ["O", 0.4957, 0.5709, 0.8972], ["O", 0.6594, 0.2254, 0.8165], ["O", 0.3316, 0.5369, 0.6715], ["Ti", 0.1626, 0.8495, 0.866], ["O", 0.269, 0.9879, 0.567], ["O", 0.4127, 0.0882, 0.6422], ["O", 0.8379, 0.3588, 0.864], ["O", 0.3966, 0.9022, 0.7698], ["O", 0.9847, 0.5719, 0.882], ["O", 0.1173, 0.9772, 0.6468], ["Ti", 0.8873, 0.0917, 0.5386], ["O", 0.2343, 0.5493, 0.8633], ["O", 0.3294, 0.1459, 0.7443], ["O", 0.7707, 0.8849, 0.9037], ["O", 0.4871, 0.0646, 0.907], ["O", 0.5041, 0.8826, 0.583], ["O", 0.6124, 0.6333, 0.6417], ["Sm", 0.6, 0.5492, 0.5653], ["Ti", 0.691, 0.5885, 0.6921], ["Ti", 0.7756, 0.9845, 0.8564], ["O", 0.2841, 0.2808, 0.5952], ["Ti", 0.8548, 0.7405, 0.8907], ["O", 0.6381, 0.4063, 0.6982], ["Ti", 0.6337, 0.4889, 0.8836], ["Ti", 0.9009, 0.3971, 0.5505]]}, "structure_after_r2scan": {"lattice_angstrom": [[10.88, 0.0, 0.0], [0.0, 10.88, 0.0], [0.0, 0.0, 30.24]], "sites_fractional": [["Si", 0.0291, 0.0202, 0.4478], ["Si", 0.2286, 0.2327, 0.4458], ["Si", 0.0143, 0.5245, 0.4482], ["Si", 0.2349, 0.7196, 0.4519], ["Si", 0.5243, 0.0275, 0.4515], ["Si", 0.7529, 0.2134, 0.4499], ["Si", 0.5328, 0.5255, 0.456], ["Si", 0.7344, 0.7325, 0.4434], ["Si", 0.12, 0.3767, 0.4044], ["Si", 0.3796, 0.1279, 0.4056], ["Si", 0.1354, 0.8708, 0.4077], ["Si", 0.3824, 0.6186, 0.4079], ["Si", 0.6379, 0.3744, 0.4122], ["Si", 0.8829, 0.1152, 0.401], ["Si", 0.6175, 0.8761, 0.4052], ["Si", 0.8765, 0.6255, 0.4013], ["Si", 0.9994, 0.2513, 0.3585], ["Si", 0.2543, 0.9999, 0.3608], ["Si", 0.0041, 0.755, 0.3599], ["Si", 0.2524, 0.4993, 0.3607], ["Si", 0.5061, 0.2564, 0.3622], ["Si", 0.748, 0.9951, 0.3591], ["Si", 0.4959, 0.749, 0.3601], ["Si", 0.7495, 0.4958, 0.3601], ["Si", 0.125, 0.125, 0.3148], ["Si", 0.375, 0.375, 0.3148], ["Si", 0.125, 0.625, 0.3148], ["Si", 0.375, 0.875, 0.3148], ["Si", 0.625, 0.125, 0.3148], ["Si", 0.875, 0.375, 0.3148], ["Si", 0.625, 0.625, 0.3148], ["Si", 0.875, 0.875, 0.3148], ["Si", 0.0, 0.0, 0.2698], ["Si", 0.25, 0.25, 0.2698], ["Si", 0.0, 0.5, 0.2698], ["Si", 0.25, 0.75, 0.2698], ["Si", 0.5, 0.0, 0.2698], ["Si", 0.75, 0.25, 0.2698], ["Si", 0.5, 0.5, 0.2698], ["Si", 0.75, 0.75, 0.2698], ["Si", 0.125, 0.375, 0.2249], ["Si", 0.375, 0.125, 0.2249], ["Si", 0.125, 0.875, 0.2249], ["Si", 0.375, 0.625, 0.2249], ["Si", 0.625, 0.375, 0.2249], ["Si", 0.875, 0.125, 0.2249], ["Si", 0.625, 0.875, 0.2249], ["Si", 0.875, 0.625, 0.2249], ["Si", 0.0, 0.25, 0.1799], ["Si", 0.25, 0.0, 0.1799], ["Si", 0.0, 0.75, 0.1799], ["Si", 0.25, 0.5, 0.1799], ["Si", 0.5, 0.25, 0.1799], ["Si", 0.75, 0.0, 0.1799], ["Si", 0.5, 0.75, 0.1799], ["Si", 0.75, 0.5, 0.1799], ["Si", 0.125, 0.125, 0.1349], ["Si", 0.375, 0.375, 0.1349], ["Si", 0.125, 0.625, 0.1349], ["Si", 0.375, 0.875, 0.1349], ["Si", 0.625, 0.125, 0.1349], ["Si", 0.875, 0.375, 0.1349], ["Si", 0.625, 0.625, 0.1349], ["Si", 0.875, 0.875, 0.1349], ["Si", 0.0003, 0.9993, 0.0915], ["Si", 0.2442, 0.2555, 0.0906], ["Si", 0.9965, 0.5005, 0.0878], ["Si", 0.252, 0.7509, 0.0887], ["Si", 0.499, 0.0017, 0.0895], ["Si", 0.7418, 0.2558, 0.0905], ["Si", 0.4981, 0.5024, 0.0875], ["Si", 0.7516, 0.7467, 0.0888], ["Si", 0.1193, 0.3755, 0.0423], ["Si", 0.3696, 0.1282, 0.0465], ["Si", 0.1288, 0.8823, 0.0459], ["Si", 0.3739, 0.6308, 0.0401], ["Si", 0.6464, 0.3961, 0.0419], ["Si", 0.8759, 0.1346, 0.0488], ["Si", 0.6186, 0.8703, 0.0441], ["Si", 0.8736, 0.6236, 0.0405], ["Si", 0.0072, 0.2318, 0.9985], ["Si", 0.2196, 0.0353, 0.0017], ["Si", 0.9935, 0.7701, 0.002], ["Si", 0.2666, 0.4786, 0.9985], ["Si", 0.4738, 0.2975, 0.0201], ["Si", 0.7911, 0.9655, 0.016], ["Si", 0.5151, 0.7407, 0.9933], ["Si", 0.7549, 0.5812, 0.9753], ["O", 0.0165, 0.8443, 0.8823], ["O", 0.29, 0.9832, 0.9596], ["Ti", 0.372, 0.6546, 0.8639], ["O", 0.2596, 0.9826, 0.8728], ["Ti", 0.9435, 0.6988, 0.6088], ["Ti", 0.1355, 0.6251, 0.9128], ["O", 0.6138, 0.3209, 0.8979], ["O", 0.8373, 0.226, 0.7479], ["O", 0.8006, 0.7201, 0.5654], ["O", 0.5532, 0.1751, 0.5623], ["Ti", 0.6928, 0.2709, 0.5788], ["Ti", 0.5668, 0.179, 0.8644], ["O", 0.8607, 0.7954, 0.6458], ["Ti", 0.3887, 0.9385, 0.9137], ["Ti", 0.5904, 0.597, 0.7882], ["O", 0.5522, 0.5796, 0.7285], ["Ti", 0.0133, 0.633, 0.7135], ["O", 0.8943, 0.8862, 0.9909], ["O", 0.4329, 0.2099, 0.8307], ["Ti", 0.9048, 0.5374, 0.8218], ["O", 0.065, 0.7135, 0.9598], ["O", 0.0499, 0.0656, 0.5738], ["Ti", 0.4608, 0.4499, 0.701], ["O", 0.0678, 0.1951, 0.718], ["O", 0.3918, 0.7931, 0.6637], ["O", 0.6163, 0.4675, 0.8243], ["O", 0.2277, 0.7556, 0.6016], ["O", 0.6371, 0.1229, 0.4614], ["O", 0.0128, 0.8144, 0.5701], ["Ti", 0.461, 0.0162, 0.5601], ["Ti", 0.5323, 0.792, 0.6308], ["O", 0.4506, 0.8271, 0.8618], ["O", 0.8062, 0.9998, 0.5557], ["O", 0.2471, 0.7522, 0.8981], ["O", 0.2065, 0.3147, 0.7962], ["O", 0.7676, 0.617, 0.8651], ["O", 0.4885, 0.4966, 0.5055], ["Ti", 0.2487, 0.8392, 0.7659], ["Sm", 0.9612, 0.0297, 0.7528], ["O", 0.3931, 0.4002, 0.7518], ["O", 0.932, 0.3911, 0.7899], ["O", 0.7717, 0.9383, 0.7466], ["Ti", 0.5211, 0.8874, 0.8135], ["O", 0.4423, 0.2965, 0.6713], ["Ti", 0.4543, 0.2621, 0.609], ["O", 0.7514, 0.4093, 0.547], ["O", 0.5665, 0.388, 0.5965], ["O", 0.8972, 0.3195, 0.676], ["O", 0.6149, 0.634, 0.9808], ["O", 0.8077, 0.8055, 0.4819], ["O", 0.7791, 0.602, 0.7804], ["O", 0.2394, 0.7474, 0.8148], ["O", 0.9482, 0.4822, 0.4939], ["O", 0.6194, 0.9114, 0.6615], ["O", 0.8276, 0.6844, 0.9457], ["Ti", 0.3055, 0.6792, 0.555], ["Ti", 0.3445, 0.25, 0.7811], ["Ti", 0.1538, 0.9323, 0.5927], ["O", 0.0858, 0.4751, 0.7244], ["O", 0.845, 0.8479, 0.8242], ["O", 0.9229, 0.2741, 0.9566], ["Ti", 0.8052, 0.7798, 0.7706], ["O", 0.2083, 0.5135, 0.951], ["Sm", 0.0049, 0.1531, 0.642], ["O", 0.7438, 0.4632, 0.9412], ["O", 0.2365, 0.5295, 0.5507], ["O", 0.077, 0.6669, 0.6568], ["O", 0.1273, 0.1292, 0.4618], ["O", 0.696, 0.2186, 0.6359], ["O", 0.0201, 0.6113, 0.7903], ["Ti", 0.9837, 0.3326, 0.7285], ["O", 0.6101, 0.1543, 0.7152], ["O", 0.7146, 0.7432, 0.7142], ["Ti", 0.7721, 0.899, 0.6842], ["O", 0.6424, 0.632, 0.4686], ["O", 0.7606, 0.1394, 0.8946], ["O", 0.8364, 0.2182, 0.4954], ["O", 0.2841, 0.3017, 0.4894], ["Sm", 0.2201, 0.5236, 0.7872], ["O", 0.1336, 0.9402, 0.7896], ["Ti", 0.4642, 0.1294, 0.6912], ["O", 0.6222, 0.7666, 0.7961], ["Ti", 0.8282, 0.2517, 0.8119], ["O", 0.379, 0.3772, 0.9899], ["O", 0.9466, 0.5313, 0.5891], ["O", 0.2099, 0.7127, 0.7245], ["Ti", 0.2285, 0.3653, 0.5414], ["O", 0.8755, 0.0365, 0.6787], ["O", 0.6265, 0.0079, 0.8345], ["Ti", 0.7941, 0.2964, 0.9157], ["O", 0.2887, 0.757, 0.5007], ["O", 0.8746, 0.2397, 0.5807], ["O", 0.073, 0.3195, 0.5468], ["O", 0.8974, 0.0978, 0.8216], ["O", 0.9514, 0.7856, 0.7364], ["O", 0.468, 0.8171, 0.9514], ["Ti", 0.26, 0.6882, 0.6634], ["O", 0.8718, 0.5686, 0.691], ["Ti", 0.7328, 0.2624, 0.693], ["Ti", 0.8651, 0.8501, 0.5354], ["O", 0.4723, 0.9909, 0.5], ["O", 0.1124, 0.1309, 0.9847], ["O", 0.9706, 0.9821, 0.4959], ["O", 0.4528, 0.6721, 0.5815], ["O", 0.1218, 0.6233, 0.4618], ["O", 0.4252, 0.6124, 0.8066], ["O", 0.5026, 0.5798, 0.8935], ["O", 0.6713, 0.2328, 0.8163], ["O", 0.3448, 0.5439, 0.6712], ["Ti", 0.1578, 0.8691, 0.8541], ["O", 0.2994, 0.986, 0.568], ["O", 0.4432, 0.0967, 0.631], ["O", 0.8469, 0.3644, 0.8651], ["O", 0.4023, 0.9042, 0.7705], ["O", 0.9964, 0.598, 0.8777], ["O", 0.1396, 0.9788, 0.6466], ["Ti", 0.9172, 0.1125, 0.5379], ["O", 0.245, 0.5453, 0.8633], ["O", 0.3494, 0.1376, 0.7344], ["O", 0.7761, 0.8869, 0.9026], ["O", 0.4914, 0.0658, 0.9045], ["O", 0.5432, 0.888, 0.5807], ["O", 0.6327, 0.6448, 0.6375], ["Sm", 0.6236, 0.5721, 0.5566], ["Ti", 0.7048, 0.5939, 0.6895], ["Ti", 0.7852, 0.9923, 0.858], ["O", 0.3058, 0.2905, 0.5878], ["Ti", 0.8665, 0.7437, 0.8912], ["O", 0.6523, 0.4112, 0.694], ["Ti", 0.6412, 0.4973, 0.8829], ["Ti", 0.925, 0.4133, 0.5488]]}, "definitions": "The barrier for holes is the channel's valence edge less the insulator's, and that for electrons is the insulator's conduction edge less the channel's. By our own rule, the glass's valence edge passes over one filled level for every 20 anions, which in oxides usually puts it 0.2 to 0.7 eV under the highest, and with nitrogen can put it further. Its conduction edge passes over up to as many empty levels that are spread over fewer than ten atoms.", "run_times": ["r²SCAN and HSE06 on the channel's crystal in our DFT code (8 atoms): 26 s on 16 vCPUs (Intel Xeon).", "melt, quench and vibrations of the glass with PET-MAD, 6 runs (103 atoms): 820 to 1,685 s each on 4 vCPUs (AMD EPYC, Intel Xeon).", "r²SCAN relaxation of the glass in our DFT code, 6 runs (103 atoms): 212 to 670 s each on 16 vCPUs (AMD EPYC, Intel Xeon).", "levels of the glass in our DFT code, once with HSE06 and twice with dielectric-dependent PBE0, 6 runs (103 atoms): 325 to 711 s each on 16 vCPUs (AMD EPYC, Intel Xeon).", "melt and quench of the insulator on the channel with PET-MAD, 10 runs (219 atoms): 432 to 1,311 s each on 16 vCPUs (AMD EPYC, Intel Xeon).", "r²SCAN relaxation of the stack in our DFT code, 10 runs (219 atoms): 181 to 573 s each on 16 vCPUs (Intel Xeon)."]}